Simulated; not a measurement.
{"formula": "C2H4O2", "space_group": "Pna2_1", "property": "lattice thermal conductivity", "of": {"temperature_K": 300}, "method": {"name": "the phonons' Boltzmann equation with three-phonon, four-phonon and isotope scattering, and wave-like tunnelling between branches, on forces from r²SCAN+rVV10", "program": "The DFT code, phono3py 4.13 and FourPhonon 1.3, with our own scripts for the force constants", "known_error": "In our tests near 300 K, some in PBEsol, crystals that were too anharmonic for this method or had imaginary modes came out at 0.3 to 4 times the measured value."}, "notes": ["An element's sites are numbered in the order in which the structure lists them.", "Wavevectors q are in the reciprocal axes of the conventional cell.", "The remaining notes are on the crystal's structure and ground state.", "In a crystal of molecules, the gap in r²SCAN+rVV10 was typically 35 to 45% narrower than by G₀W₀ in our tests."], "caution": "Some of these results are doubtful; see the notes after them.", "values": {"conductivity_W_per_m_K": null}, "structure": {"cell": {"a": 13.144, "b": 3.784, "c": 5.61}, "sites": [["C", "4a", 0.0899, 0.1118, 0], ["C", "4a", 0.164, 0.1929, 0.1932], ["H", "4a", 0.0279, -0.0458, 0.0742], ["H", "4a", 0.0562, 0.3556, 0.9333], ["H", "4a", 0.1271, -0.0332, 0.8574], ["H", "4a", 0.1809, 0.4456, 0.4869], ["O", "4a", 0.1263, 0.3891, 0.3654], ["O", "4a", 0.2475, 0.5874, 0.6992]], "relaxed_in": "r²SCAN+rVV10", "starting_structure": "a measured one from the Crystallography Open Database"}, "ground_state": {"method": "r²SCAN+rVV10", "program": "dft", "energy_above_hull_meV_per_atom": 109, "magnetic_order": "none"}, "notes_on_the_results": {"notes": ["The conductivity isn't settled, since at 300 K the calculated widths of its phonons are on average 79.7% of their frequencies, counting none as over 100%, and we trust this perturbation theory only up to 8%. Without four-phonon scattering, whose calculated rates are unsure once they are so high, the mean width would be 17.1%. The fitted force constants give no imaginary phonon.", "Much of the heat would pass by tunnelling between modes, which this method overestimates in a crystal of weakly bound layers, chains or molecules. The solution itself came to 4.61 W/(m K), as a mean over directions. That and the figures below may be far off, and count as no values. In our tests, crystals that were too anharmonic mostly came out at 0.4 to 0.9 times their measured conductivities, but CuI at 4 times. The force constants were fitted to the forces in 70 randomly displaced supercells, with Born charges found by perturbation theory with r²SCAN.", "By direction, the solution came to 5.17 W/(m K) along a, 4.54 along b and 4.11 along c. The lowest isn't settled, since much of it is tunnelling between modes, which this method overestimates across weakly bound layers or chains. The middle principal value, 4.54, may be too high, since 100% of it is tunnelling between modes, which this method overestimates across weakly bound chains or molecules.", "The heat capacity is 1.87 MJ/(m³ K). In displacements as large as classical thermal motion's, the cubic forces are 14% of the harmonic ones. The strongest bonds set that figure, which says little of a loosely held atom. Over all the modes, most of which carry little heat, the phonons' widths are on average 79.7% of their frequencies, and would be 17.1% without four-phonon scattering. Four-phonon collisions make 76% of the scattering of those that carry the heat.", "Half of the heat is carried by phonons below 33 cm⁻¹, and nine tenths below 475, in a spectrum that reaches 3170 and whose widest gap runs from 1764 to 2813. Half is carried by free paths of over 0.79 nm, in modes that hold 0.34% of the heat capacity. Half is carried by phonons that are faster than 2.0 km/s, and half by those that live longer than 0.34 ps. These medians follow whichever modes still carry the heat, so more scattering can raise them.", "By frequency, in steps of 100 cm⁻¹ from zero, the shares of the heat are 82, 1, 3, 0, 7, 0, 1, 0, 0 and 4%, with 3% above 1000. By branch, counted from the lowest at each wavevector, the first 6 carry 14, 29, 24, 2, 11 and 1%, and the other 90 together 19%.", "These are the 8 modes with the largest shares of the heat on this mesh of 189 wavevectors, each with its number of equivalent wavevectors, its frequency, speed and lifetime, and their joint share: branch 2 at q = (0, 0, 1/7), ×2, 22 cm⁻¹, 2.4 km/s, 1.1 ps, 9.2%; branch 2 at q = (1/3, 1/9, 0), ×4, 30 cm⁻¹, 2.0 km/s, 0.71 ps, 8.1%; branch 3 at q = (0, 1/9, 0), ×2, 33 cm⁻¹, 2.9 km/s, 0.53 ps, 7.6%; branch 5 at q = (1/3, 0, 1/7), ×4, 48 cm⁻¹, 3.0 km/s, 0.31 ps, 7.0%; branch 3 at q = (0, 0, 1/7), ×2, 27 cm⁻¹, 2.7 km/s, 0.66 ps, 6.8%; branch 3 at q = (0, 1/9, 1/7), ×4, 40 cm⁻¹, 1.9 km/s, 0.43 ps, 4.3%; branch 2 at q = (0, 1/9, 0), ×2, 24 cm⁻¹, 2.3 km/s, 0.39 ps, 3.6%; branch 2 at q = (1/3, 1/9, 1/7), ×8, 30 cm⁻¹, 1.3 km/s, 0.34 ps, 2.8%. The modes nearest Γ also stand for the longer waves that the mesh misses, so their shares, and those of the lowest frequencies, depend on the mesh. The four-phonon rates are sampled at random, so the lifetime and share of a mode that is scattered mostly that way can be far off.", "It would be 4% higher without four-phonon scattering, the same with one isotope of each element, and the same by relaxation times. Tunnelling between modes gives 100% of it, or 4.6 W/(m K), which is left out of the shares of the heat above. In grains of 100 nm, whose walls scatter every phonon, it is 4.61 W/(m K), or 100% as much. That includes 4.6 W/(m K) of tunnelling, which was calculated again with the walls' scattering added to the modes' widths. Of the heat in those grains, tunnelling aside, half is carried below 33 cm⁻¹ and nine tenths below 475, and the lowest three branches carry 66%. Tunnelling isn't calculated again for the mean values without four-phonon scattering and with one isotope of each element, but is held at 4.6 W/(m K).", "By the fitted force constants, the lowest optical mode at Γ is 43 cm⁻¹, moving the atoms mostly along b, with 60% of its kinetic energy on O (37% on O2 and 23% on O1) and 35% on C (20% on C2 and 15% on C1); and the lowest mode of the waves that double the cell, at q = (1/2, 0, 0), is 24 cm⁻¹, moving the atoms mostly along b, with 54% of its kinetic energy on O (27% on O2 and 27% on O1) and 39% on C (20% on C1 and 20% on C2). Under 40 cm⁻¹ the fit can be off by tens of cm⁻¹, and can hide a weak instability. A mode can be low because its atoms are heavy, so these shares needn't show which atom is held most loosely.", "At 300 K its phonons are strongly damped. Heat then also shifts their frequencies, which is left out, and can change the value by a third or more. The widths and the four-phonon share may be too high, and the conductivity too low, since the crystal has stiff bonds, with phonons up to 3170 cm⁻¹, and where such bonds swing, as in a molecular ion, this method can overstate four-phonon scattering. Hydrogen's zero-point motion is large, and its effect on the force constants is left out. In our test, r²SCAN gave LiH 1.5 times its measured conductivity, and NaH 3 times a pressed pellet's.", "In its harmonic spectrum, by frozen waves, a mode at Γ or on the zone's boundary is too soft, beside the calculation's noise, to be sure of its frequency or that it's real.", "The remaining notes are on the crystal's structure and ground state.", "Its volume ends 6% smaller than in the measured structure from which it began. The calculation leaves out thermal and zero-point expansion."]}, "run_times": {"this_property": ["Drawing of randomly displaced supercells: 4 s on 4 vCPUs (AMD EPYC).", "r²SCAN+rVV10 single point, 74 runs: from 3 s (128 atoms, 2 k-points) to 22 s (160 atoms, 3 k-points) on 16 vCPUs, summing to 11 min.", "r²SCAN DFPT permittivity and Born charges with their ground state (32 atoms, 32 k-points, further k-points of its own for the field's response): 7 s on 16 vCPUs (AMD EPYC).", "phono3py and FourPhonon, phonon Boltzmann transport with three-phonon scattering and randomly sampled four-phonon processes, after a fit of force constants to given forces (32 atoms, 189 three-phonon q-points): 9.7 min on 16 vCPUs (AMD EPYC).", "Together these used 5.5 vCPU-hours."]}}